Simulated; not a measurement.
{"material": "amorphous SiO₂/largely crystalline HfO₂ with an oxide layer of 50% Hg and 50% Sn", "family": "dipole layers between amorphous silica and largely crystalline hafnia", "design": {"dopant": "Hg", "codopant": "Sn", "share": 50}, "added_cations_1e14_per_cm2": {"Hg": 3.63, "Sn": 3.63}, "method": "Learned potentials made this structure. NEP89 quenched the two films, and PET-MAD relaxed them, and then, with every mass set to 25 u, melted the middle of the stack at 5000 K, held it at 3200 K for 4.5 ps, cooled it to 1400 K in 9 ps and then to 100 K, and relaxed it. r²SCAN at 500 eV (PAW, Γ point, dipole correction) then relaxed it for up to 12 steps, towards 0.12 eV/Å. Atoms tagged 0 stayed where the potentials put them, and those tagged 2 moved as one body. The undoped stacks' and crystalline oxides' values were calculated beforehand in the DFT code, with the same PAW files. A threshold shift is the vacuum step of a blank, which is the same stack with a layer of HfO₂, less this stack's.", "check_against_measurements": "This method missed its check: for six elements, differences between mean shifts were 0.32 V off, where 0.25 was allowed and predicting no change gives 0.44. That supports a large change's direction, and not its size. The other quantities are unchecked. No measured shift was compared for Hg. No measured shift was compared for Sn.", "limits": "There is no silicon channel, gate metal or fixed charge, and the layer was put at the interface by hand. The potentials have no explicit long-range electrostatics. PET-MAD's energies favour large dipoles more than r²SCAN's do, so it probably exaggerates differences between layers. The slab's free faces can set its gap. The melt's height is fixed by an assumed volume for each oxide, which the added thickness mostly repeats.", "note": "This is one small glass. Its step scatters from glass to glass by 0.6 to 1.2 V, depending on the layer, so only the mean of many is a prediction. A state's shares are as the DFT code divides it among the atoms, and another division would give other shares.", "zero_of_the_shifts": "The blank only adds HfO₂ to HfO₂, which should shift nothing, yet its vacuum step lies 0.26 ± 0.05 V from that of the stack with no layer, for an unknown cause. So the zero of these shifts is unsure by about that much, and those from the blank were mostly more negative than the measured ones.", "threshold_shift_of_all_cells_V": {"mean": -0.387, "standard_error": 0.074, "cells": 104, "mean_from_the_stack_with_no_layer": -0.126}, "left_out_of_the_mean_because": "the gap was under 0.2 eV", "r2SCAN": {"vacuum_step_hafnia_less_silica_eV": -1.669, "slab_gap_eV": 0.032, "highest_filled_state_shares": {"O": 0.94, "Si": 0.02, "Hf": 0.0, "Hg": 0.03, "Sn": 0.01}, "lowest_empty_state_shares": {"O": 0.92, "Si": 0.01, "Hf": 0.01, "Hg": 0.05, "Sn": 0.01}, "threshold_shift_V": 0.061, "largest_force_left_eV_per_angstrom": 0.085, "dopants": {"Hg": {"effective_coordination_number": 1.63, "oxygen_bond_angstrom": 2.051, "share_of_its_oxygens_on_Si": 0.29, "share_of_its_oxygens_on_Hf": 0.57}, "Sn": {"effective_coordination_number": 4.82, "oxygen_bond_angstrom": 2.021, "share_of_its_oxygens_on_Si": 0.17, "share_of_its_oxygens_on_Hf": 0.72}}, "Si_O_Si_bridges": 46, "oxygens_on_one_Si": 5, "O_O_bonds": 0}, "structure_from_the_learned_potentials": {"cell_angstrom": [10.5, 10.5, 29.0], "elements": "O O O Si O Si O Si O O O Si Si O Si O Si O O Si O O O Si Si O O O Si Si O Si O Si O Si O Si O Si O O Si O Si O O O O Si O O O O O O O O O O Si O Si O Si O O O O O Si O Hf Hf O Hf O O O O O O Hf O Hf Hf O Hf O Hf O O O O O Hf Hf Hf O O Hf O Hf O O O O Hf Hf O O O Hf O O O Hf O O Hf O O O Hf O O O O O O Hf O Hf O O O Hf O O Hf O O Hf O O O Hg O O Hg Hg O O O O Sn O Hg Sn O Sn O Sn O", "tags": "11101001101000111110100100000011100101010110010010110101001111001000111022211212212212111122111211121212112121212212112221222121211121221212122111111111111111111111", "positions_angstrom": [[2.71, 5.893, 9.937], [4.793, 4.304, 14.336], [4.886, 0.432, 9.872], [3.048, 6.274, 8.424], [6.059, 6.436, 10.189], [3.704, 4.766, 5.959], [3.866, 1.414, 7.47], [5.656, 9.777, 10.74], [1.678, 8.671, 11.706], [5.513, 8.206, 5.344], [7.007, 8.045, 12.248], [8.765, 9.824, 6.277], [5.03, 0.634, 8.286], [2.208, 0.648, 5.521], [2.897, 9.636, 11.208], [6.839, 10.343, 11.687], [5.686, 7.453, 8.971], [9.398, 8.434, 11.988], [9.861, 0.524, 16.171], [8.962, 6.721, 6.468], [3.243, 4.604, 12.257], [8.94, 5.704, 7.748], [10.147, 10.12, 5.433], [2.2, 4.847, 11.055], [7.987, 1.631, 8.264], [7.657, 6.452, 5.498], [0.04, 3.918, 8.905], [5.44, 9.821, 7.395], [5.764, 9.775, 5.788], [8.961, 4.293, 8.545], [2.86, 0.594, 11.875], [8.019, 9.363, 12.451], [1.108, 1.492, 8.829], [3.611, 1.467, 5.869], [2.461, 5.691, 5.356], [6.518, 6.636, 11.765], [8.666, 0.412, 7.467], [9.04, 1.654, 11.267], [1.766, 6.825, 7.603], [1.21, 10.382, 9.061], [6.324, 6.992, 7.542], [7.947, 4.233, 9.828], [4.768, 4.682, 12.767], [6.371, 1.542, 8.337], [6.106, 6.777, 5.936], [9.193, 0.284, 12.111], [8.414, 3.063, 7.615], [5.112, 5.533, 5.533], [2.625, 9.828, 9.589], [1.471, 6.856, 5.994], [6.298, 8.823, 9.574], [0.148, 10.01, 10.241], [4.819, 0.511, 5.193], [7.691, 5.501, 12.003], [8.879, 8.308, 6.873], [5.771, 3.84, 11.735], [3.632, 4.993, 7.58], [3.628, 3.132, 5.547], [4.389, 9.003, 11.43], [8.506, 1.464, 9.768], [0.189, 9.434, 11.858], [6.529, 4.7, 16.46], [1.202, 9.896, 5.939], [1.726, 8.403, 5.46], [7.362, 4.038, 11.357], [1.096, 9.805, 7.544], [4.09, 7.516, 8.623], [7.354, 10.024, 5.46], [8.136, 2.78, 12.021], [2.186, 3.415, 10.273], [0.819, 2.766, 9.764], [10.402, 6.494, 5.726], [4.09, 9.397, 23.373], [9.347, 9.392, 23.386], [5.237, 0.644, 23.807], [3.08, 9.373, 19.6], [1.705, 4.111, 20.112], [0.311, 2.392, 21.989], [0.552, 9.841, 13.505], [5.562, 5.896, 21.988], [5.233, 4.147, 23.803], [9.638, 2.289, 17.999], [4.086, 5.894, 23.373], [8.093, 2.392, 21.802], [5.741, 0.627, 18.322], [1.428, 0.644, 22.271], [4.232, 4.147, 19.929], [0.241, 7.613, 18.264], [4.511, 9.516, 18.049], [8.208, 5.949, 19.705], [0.314, 9.394, 21.99], [8.088, 5.896, 21.802], [1.653, 0.544, 20.05], [6.96, 4.056, 20.168], [5.252, 6.233, 12.679], [1.423, 7.643, 22.267], [5.697, 4.094, 18.405], [3.153, 2.364, 19.634], [6.968, 7.764, 20.231], [2.797, 0.649, 23.746], [0.365, 0.632, 18.422], [10.49, 7.638, 23.801], [3.026, 5.801, 19.553], [5.233, 7.644, 23.804], [4.104, 5.263, 17.692], [6.949, 0.711, 20.076], [8.051, 0.644, 23.764], [8.542, 5.082, 16.048], [4.088, 2.394, 23.375], [4.176, 0.614, 19.928], [2.836, 5.891, 21.784], [1.809, 9.368, 17.935], [1.424, 4.142, 22.268], [2.842, 9.405, 21.786], [1.678, 2.376, 18.169], [5.568, 9.397, 21.994], [8.364, 2.436, 19.726], [8.109, 9.519, 14.098], [2.793, 4.145, 23.742], [9.345, 2.39, 23.385], [0.308, 5.891, 21.985], [9.509, 0.721, 19.968], [8.048, 7.645, 23.759], [6.678, 4.145, 22.284], [10.49, 4.141, 23.803], [3.13, 6.604, 15.124], [2.84, 2.392, 21.785], [0.099, 8.012, 16.196], [2.794, 7.646, 23.736], [7.159, 2.548, 18.108], [8.369, 9.39, 19.749], [9.201, 6.064, 17.839], [9.342, 5.89, 23.384], [9.792, 9.428, 18.303], [8.047, 4.143, 23.758], [8.097, 9.402, 21.803], [0.464, 4.057, 18.357], [10.494, 0.641, 23.806], [1.678, 7.714, 20.068], [6.682, 0.645, 22.288], [9.467, 7.562, 19.887], [5.567, 2.394, 21.995], [6.678, 7.645, 22.285], [9.479, 4.203, 19.745], [8.555, 3.225, 15.24], [0.03, 4.427, 16.422], [10.103, 5.886, 13.049], [4.577, 2.34, 18.126], [1.46, 5.893, 18.235], [2.688, 8.143, 16.321], [0.799, 3.141, 14.976], [5.598, 7.445, 16.35], [6.549, 5.986, 18.626], [0.025, 2.308, 11.117], [6.538, 0.719, 16.442], [5.762, 7.828, 18.277], [0.743, 5.259, 11.559], [1.871, 1.638, 13.273], [4.801, 5.714, 15.774], [4.172, 7.508, 19.533], [8.195, 1.706, 16.366], [7.084, 9.351, 18.238], [9.838, 9.373, 15.006], [8.857, 6.241, 14.573]]}, "structure_after_r2SCAN": {"cell_angstrom": [10.5, 10.5, 29.0], "elements": "O O O Si O Si O Si O O O Si Si O Si O Si O O Si O O O Si Si O O O Si Si O Si O Si O Si O Si O Si O O Si O Si O O O O Si O O O O O O O O O O Si O Si O Si O O O O O Si O Hf Hf O Hf O O O O O O Hf O Hf Hf O Hf O Hf O O O O O Hf Hf Hf O O Hf O Hf O O O O Hf Hf O O O Hf O O O Hf O O Hf O O O Hf O O O O O O Hf O Hf O O O Hf O O Hf O O Hf O O O Hg O O Hg Hg O O O O Sn O Hg Sn O Sn O Sn O", "tags": "11101001101000111110100100000011100101010110010010110101001111001000111022211212212212111122111211121212112121212212112221222121211121221212122111111111111111111111", "positions_angstrom": [[2.678, 5.938, 9.941], [4.671, 4.345, 14.355], [4.854, 0.403, 9.866], [3.048, 6.274, 8.424], [6.009, 6.431, 10.232], [3.704, 4.766, 5.959], [3.866, 1.414, 7.47], [5.635, 9.746, 10.708], [1.604, 8.67, 11.667], [5.513, 8.206, 5.344], [6.98, 8.069, 12.254], [8.765, 9.824, 6.277], [5.03, 0.634, 8.286], [2.208, 0.648, 5.521], [2.899, 9.574, 11.185], [6.809, 10.362, 11.637], [5.682, 7.436, 8.963], [9.354, 8.508, 11.899], [9.861, 0.872, 15.811], [8.962, 6.721, 6.468], [3.333, 4.63, 12.174], [8.94, 5.704, 7.748], [10.147, 10.12, 5.433], [2.237, 4.841, 11.018], [7.987, 1.631, 8.264], [7.657, 6.452, 5.498], [0.04, 3.918, 8.905], [5.44, 9.821, 7.395], [5.764, 9.775, 5.788], [8.961, 4.293, 8.545], [2.889, 0.492, 11.908], [7.968, 9.403, 12.396], [1.183, 1.51, 8.795], [3.611, 1.467, 5.869], [2.461, 5.691, 5.356], [6.542, 6.65, 11.772], [8.666, 0.412, 7.467], [9.094, 1.711, 11.234], [1.766, 6.825, 7.603], [1.236, 10.405, 9.019], [6.324, 6.992, 7.542], [7.955, 4.269, 9.834], [4.812, 4.656, 12.764], [6.371, 1.542, 8.337], [6.106, 6.777, 5.936], [9.2, 0.326, 12.059], [8.414, 3.063, 7.615], [5.112, 5.533, 5.533], [2.614, 9.781, 9.585], [1.471, 6.856, 5.994], [6.314, 8.799, 9.57], [0.145, 10.063, 10.175], [4.819, 0.511, 5.193], [7.746, 5.547, 12.01], [8.879, 8.308, 6.873], [5.852, 3.839, 11.786], [3.632, 4.993, 7.58], [3.628, 3.132, 5.547], [4.384, 8.929, 11.397], [8.515, 1.505, 9.768], [0.122, 9.54, 11.759], [6.604, 5.289, 16.035], [1.202, 9.896, 5.939], [1.726, 8.403, 5.46], [7.431, 4.078, 11.368], [1.096, 9.805, 7.544], [4.09, 7.516, 8.623], [7.354, 10.024, 5.46], [8.23, 2.836, 12.019], [2.238, 3.419, 10.234], [0.865, 2.78, 9.721], [10.402, 6.494, 5.726], [4.118, 9.804, 22.966], [9.374, 9.799, 22.978], [5.264, 1.051, 23.4], [3.136, 9.812, 19.219], [1.751, 4.5, 19.695], [0.338, 2.799, 21.582], [0.571, 9.951, 13.361], [5.59, 6.303, 21.581], [5.26, 4.554, 23.395], [9.667, 2.706, 17.574], [4.114, 6.301, 22.966], [8.12, 2.8, 21.395], [5.772, 1.047, 17.929], [1.455, 1.051, 21.864], [4.284, 4.553, 19.543], [0.344, 7.999, 18.016], [4.567, 9.933, 17.667], [8.252, 6.336, 19.324], [0.341, 9.801, 21.583], [8.116, 6.303, 21.395], [1.704, 0.958, 19.635], [6.985, 4.498, 19.748], [5.357, 6.205, 12.808], [1.45, 8.05, 21.86], [5.704, 4.488, 18.042], [3.167, 2.765, 19.242], [6.975, 8.149, 19.783], [2.824, 1.056, 23.339], [0.411, 1.034, 18.013], [10.517, 8.046, 23.393], [3.071, 6.197, 19.183], [5.26, 8.052, 23.397], [4.142, 5.657, 17.295], [6.993, 1.119, 19.636], [8.078, 1.052, 23.357], [8.698, 5.58, 15.701], [4.115, 2.801, 22.968], [4.233, 1.038, 19.529], [2.863, 6.298, 21.377], [1.9, 9.822, 17.53], [1.452, 4.549, 21.861], [2.869, 9.812, 21.378], [1.705, 2.782, 17.758], [5.595, 9.804, 21.587], [8.398, 2.846, 19.336], [8.047, 9.643, 14.03], [2.821, 4.552, 23.334], [9.372, 2.797, 22.978], [0.335, 6.298, 21.578], [9.546, 1.138, 19.535], [8.075, 8.052, 23.352], [6.706, 4.552, 21.877], [10.517, 4.548, 23.396], [3.112, 7.029, 14.714], [2.868, 2.799, 21.377], [0.306, 8.318, 15.936], [2.821, 8.053, 23.329], [7.194, 3.013, 17.694], [8.409, 9.801, 19.34], [9.319, 6.419, 17.502], [9.37, 6.297, 22.977], [9.86, 9.796, 17.928], [8.074, 4.55, 23.351], [8.124, 9.809, 21.396], [0.501, 4.472, 17.974], [10.522, 1.048, 23.398], [1.718, 8.138, 19.66], [6.71, 1.052, 21.881], [9.485, 7.957, 19.543], [5.594, 2.802, 21.588], [6.705, 8.052, 21.878], [9.519, 4.594, 19.37], [8.474, 3.73, 14.914], [0.125, 4.823, 15.992], [10.237, 6.194, 12.898], [4.609, 2.756, 17.728], [1.523, 6.277, 17.861], [2.747, 8.599, 15.932], [1.049, 3.487, 14.699], [5.418, 7.894, 15.963], [6.644, 6.411, 18.108], [0.098, 2.29, 11.078], [6.604, 1.159, 16.044], [5.791, 8.253, 17.899], [0.785, 5.143, 11.602], [2.044, 1.771, 13.19], [4.741, 6.098, 15.379], [4.2, 7.91, 19.127], [8.265, 2.151, 16.019], [7.149, 9.741, 17.789], [9.803, 9.592, 14.86], [9.04, 6.897, 14.355]]}, "run_times": ["melt and quench of 2 cells with the learned potential PET-MAD, 64 runs (164 atoms): 2,399 to 5,592 s each on 4 vCPUs (AMD EPYC, Intel Xeon).", "r²SCAN relaxation, 123 runs (164 atoms): 128 to 1,615 s each on 16 vCPUs (AMD EPYC, Intel Xeon).", "HSE06 single point, 4 runs (164 atoms): 412 to 1,012 s each on 16 vCPUs (AMD EPYC, Intel Xeon)."]}